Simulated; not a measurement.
{"formula": "BaPu2O4", "space_group": "Fd-3m", "property": "magnetic ground state among collinear orders", "method": {"name": "r²SCAN", "program": "dft", "known_error": "On compounds of Ce, Yb and the actinides in our tests, it told rightly whether a magnet has a net moment or is an antiferromagnet in 29 of 41, and gave moments to 30 of 43 that have no magnetic order."}, "notes": ["The moments are spins alone, and a site's is that within a sphere whose radius is about 0.4 of its atom's shortest bond.", "The values with spin–orbit coupling rest on a further run, with no atom moved and the spins started along c. All the others leave it out. A small change in an actinide's spin doesn't show that the coupling matters little.", "The polarisation is averaged over about 0.1 eV.", "A partly filled 5f shell has several states in r²SCAN, and a calculation can end in one that is up to 0.1 eV per atom above the lowest, with another gap and another ranking of the magnetic orders.", "The moments on plutonium are the spins alone, without the orbital moment, which opposes the spin and is usually as large or larger. The real moments on plutonium, and their order, may be quite different, or they may vanish. With five 5f electrons plutonium's real moment is about 1 μB at most, and with six it is zero, so a larger spin here doesn't mean a larger real moment.", "r²SCAN can give a metal moments that are too large, or that the real one lacks, and can choose the wrong order."], "caution": "Some of these results are doubtful; see the notes after them.", "structure": {"origin_choice": 2, "cell": {"a": 10.252}, "sites": [["Ba", "8a", 0.125, 0.125, 0.125], ["Pu", "16d", 0.5, 0.5, 0.5], ["O", "32e", 0.27, 0.27, 0.27]], "relaxed_in": "r²SCAN", "starting_structure": "a calculated one from the Open Quantum Materials Database"}, "values": {"magnetic_order": "ferromagnetic", "kind_of_order_is_decided_in_this_method": true, "net_moment_μB_per_formula_unit": 10.0, "magnetisation_T": 0.87, "site_moments_μB": {"Pu": 4.4, "O": -0.04}, "spin_polarisation_at_fermi_level_percent": 100, "whole_band_gap_of_the_insulating_spin_eV": 4.06, "with_spin_orbit": {"sizes_of_spin_moments_μB": {"Pu": 4.23}, "net_spin_moment_μB_per_formula_unit": 9.7}, "without_it_on_the_same_k_points": {"sizes_of_spin_moments_μB": {"Pu": 4.4}, "net_spin_moment_μB_per_formula_unit": 10.0}, "list_of_orders": [{"order": "parallel spins", "energy_meV_per_magnetic_atom": 0}, {"order": "spins opposed in 1/4 of the Pu–Pu pairs at 3.62 Å and half at 6.28 Å", "energy_meV_per_magnetic_atom": 8.1}, {"order": "spins opposed in 1/3 of the Pu–Pu pairs at 3.62 Å and 2/3 at 6.28 Å", "energy_meV_per_magnetic_atom": 10.8}, {"order": "spins opposed in 2/3 of the Pu–Pu pairs at 3.62 Å and 2/3 at 6.28 Å", "energy_meV_per_magnetic_atom": 18.1}]}, "ground_state": {"method": "r²SCAN", "program": "dft", "energy_above_hull_meV_per_atom": 0}, "notes_on_the_results": {"notes": ["By their coarse meshes of k-points, the list's energies can be several meV off.", "This is the lowest state found from five collinear starts. The list's distances and energies, per Pu, are from rougher runs with fewer k-points, on the structure relaxed from parallel spins. With the full k-points, and relaxed only where that promised a gain, the best other state lies 7.5 meV per Pu higher. The list leaves out further states, from +18.7 up.", "It is a half-metal, with its gap in the minority spin. r²SCAN puts the filled 5f levels of plutonium too high and the empty ones too low, which can close a gap, and then makes its magnetic order and spin polarisation unreliable. Such salts are usually insulators, so the real crystal may well have a gap.", "Spin–orbit coupling takes the ground state's density of states at the Fermi level from 0.04 to 0.21 per eV per atom."]}}